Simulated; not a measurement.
{"series": "The resistivity of foreign atoms on the Ta site of Al3Ta", "what_changes": "the foreign element", "about": "These values are gathered from the members' own records, and the series may have further members that aren't given here. A pair of members is compared in the methods that have both. The methods disagree on it if two put it in opposite orders, each by more than any stated margin, and it's otherwise too close to tell if one is within that margin. Signs are counted likewise. A percentage is null where the mean size is within the margin. Agreement between methods doesn't show that they're right.", "quantities": [{"quantity": "the added resistivity in the dilute limit, in µΩ·cm per at.%, as a mean over directions", "methods_and_checks": ["The cold residual resistivity of a lone relaxed defect, by plane-wave PAW DFT, with no spin–orbit coupling. This method passed its lab check on elemental metals. The main method differed from the measured residual resistivities of 67 solutes and vacancies, in 12 elemental metals, by 30% on average, where our limit for passing is 35%. The 6 vacancies were off by a factor of 1.6 on average (5 too high), and the 12 solutes in cobalt by a factor of 1.6 on average (11 too low). The worst was a magnetic solute, too low by a factor of 4.9 in r²SCAN, but within a quarter in three other functionals. The main method differed from 6 less certain values, among them Ru's only two, by a factor of 2.3 on average. We found no measurement for Rh, Ir or a compound."], "members": [{"member": "C beside a vacancy on the Ta site", "note": "Defects add very much in this crystal, as they do in semimetals. The value is only the slope at vanishing concentration, with the pure, cold crystal's Fermi level. A whole at.% would shift and blur the bands, and may add far less, as it may at room temperature. A host atom has moved 0.69 Å from its site, so the name says only how the defect began, and the method is less reliable for it. Spin–orbit coupling, which these values lack, raises the small cell's by 79%. Another form lies within 0.04 eV, and may be the real one.", "r²SCAN": 173.0, "PBEsol": 161.0, "RPBE": 170.0, "LAK": 174.0}, {"member": "N bound to a vacancy on the Ta site", "note": "Defects add very much in this crystal, as they do in semimetals. The value is only the slope at vanishing concentration, with the pure, cold crystal's Fermi level. A whole at.% would shift and blur the bands, and may add far less, as it may at room temperature. Spin–orbit coupling, which these values lack, raises the small cell's by 130%.", "r²SCAN": 115.0, "PBEsol": 107.0, "RPBE": 121.0, "LAK": 125.0}, {"member": "O bound to a vacancy on the Ta site", "note": "Defects add very much in this crystal, as they do in semimetals. The value is only the slope at vanishing concentration, with the pure, cold crystal's Fermi level. A whole at.% would shift and blur the bands, and may add far less, as it may at room temperature. Spin–orbit coupling, which these values lack, raises the small cell's by 139%.", "r²SCAN": 83.4, "PBEsol": 74.8, "RPBE": 84.5, "LAK": 89.5}, {"member": "Cl bound to a vacancy on the Ta site", "note": "Defects add very much in this crystal, as they do in semimetals. The value is only the slope at vanishing concentration, with the pure, cold crystal's Fermi level. A whole at.% would shift and blur the bands, and may add far less, as it may at room temperature. Spin–orbit coupling, which these values lack, raises the small cell's by 156%.", "r²SCAN": 96.1, "PBEsol": 85.6, "RPBE": 92.8, "LAK": 97.6}], "agreement": {"margin": 0.1, "all methods": {"on_each_member's_sign": {"agree": 4, "disagree": 0}, "on_each_pair's_order": {"agree": 6, "disagree": 0}}, "PBEsol against r²SCAN": {"on_each_member's_sign": {"agree": 4, "disagree": 0}, "on_each_pair's_order": {"agree": 6, "disagree": 0}, "mean_difference": -9.78, "mean_absolute_difference_as_percent_of_the_mean_size": 8.4, "mean_absolute_difference_in_changes_between_members_as_percent_of_their_mean_size": 4.8}, "RPBE against r²SCAN": {"on_each_member's_sign": {"agree": 4, "disagree": 0}, "on_each_pair's_order": {"agree": 6, "disagree": 0}, "mean_difference": 0.2, "mean_absolute_difference_as_percent_of_the_mean_size": 2.9, "mean_absolute_difference_in_changes_between_members_as_percent_of_their_mean_size": 11.1}, "LAK against r²SCAN": {"on_each_member's_sign": {"agree": 4, "disagree": 0}, "on_each_pair's_order": {"agree": 6, "disagree": 0}, "mean_difference": 4.65, "mean_absolute_difference_as_percent_of_the_mean_size": 4.0, "mean_absolute_difference_in_changes_between_members_as_percent_of_their_mean_size": 11.0}}}]}